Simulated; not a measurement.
{"formula": "Ru2MnGe", "space_group": "Fm-3m", "property": "orbital make-up of the electronic states", "method": {"name": "r²SCAN, with Löwdin's projections of the states", "program": "our DFT code", "known_error": "In our tests on 61 crystals, our DFT code and VASP agreed within 0.05 eV on a centre and 1 point on a share nine times in ten, but another choice of orbitals often changes a share by 10 to 60% of itself, and typically moves a centre by 0.1 eV, or by 0.3 for an early metal's d and 0.7 for a metal's p."}, "notes": ["Our DFT code projects the states on free atoms' orbitals, made orthogonal by Löwdin's method, and our own script averages over energy, so counts and shares are approximate.", "A shell's centre is the mean energy of the middle 80% of its filled states, over all its element's atoms, and its marks are the means around their 10% and 90% points. Its count includes its share of the bonds, so a formally empty shell has one too.", "Energies are from the Fermi level, and states are counted down to −12 eV, or −17 for Ge 4s and Ge 4p. A shell may have gaps between its marks, so its centre is a mean and needn't be a level. Weight in a distant band can pull a mark far out, and the centre too.", "Densities of states are of both spins, and are converged to about 5%, except beside narrow peaks and in dips. Those at the Fermi level are averaged over about 0.1 eV, so beside a steep edge they take in its tail.", "The rest of the states lies in shells that aren't named, such as most elements' outer s, or in no orbital, as between the atoms. Most metals' empty p shells aren't projected on, so their neighbours' counts and shares take in part of that weight.", "The remaining notes are on the crystal's structure and ground state.", "r²SCAN can give a metal moments that are too large, or that the real one lacks, and can choose the wrong order."], "caution": "The crystal's structure or ground state is in some doubt; see the notes after the results.", "structure": {"cell": {"a": 5.971}, "sites": [["Ru", "8c", 0.25, 0.25, 0.25], ["Mn", "4a", 0, 0, 0], ["Ge", "4b", 0.5, 0.5, 0.5]], "relaxed_in": "r²SCAN", "starting_structure": "a calculated one from the Materials Cloud three-dimensional crystals database, as copied in the data set Massive Atomic Diversity"}, "values": {"filled_shells": {"Ru 4d": {"electrons_per_atom": 7.5, "centre_eV": -2.81, "lower_mark_eV": -5.4, "upper_mark_eV": -0.9}, "Mn 3d": {"electrons_per_atom": 5.6, "centre_eV": -2.95, "lower_mark_eV": -5.0, "upper_mark_eV": -1.3}, "Ge 4s": {"electrons_per_atom": 1.3, "centre_eV": -10.03, "lower_mark_eV": -11.0, "upper_mark_eV": -4.7}, "Ge 4p": {"electrons_per_atom": 2.8, "centre_eV": -4.68, "lower_mark_eV": -6.5, "upper_mark_eV": -1.8}}, "states_at_the_fermi_level_per_eV_per_atom": 0.52, "mean_states_per_eV_per_atom_in_ranges_from_the_fermi_level": {"−1.5 to 0 eV": 0.65, "−0.3 to 0 eV": 0.54, "0 to 0.3 eV": 0.47, "0 to 1.5 eV": 0.47}, "shares_at_the_fermi_level_percent": {"Ru 4d": 67, "Mn 3d": 25, "Ge 4p": 4, "Ge 4s": 1, "the rest": 4}, "states_at_the_fermi_level_per_eV_per_atom_of_its_element": {"Ru 4d": 0.7, "Mn 3d": 0.53, "Ge 4s": 0.015, "Ge 4p": 0.076}}, "ground_state": {"method": "r²SCAN", "program": "our DFT code", "energy_above_hull_meV_per_atom": 0, "magnetic_order": "antiferromagnetic"}, "notes_on_the_results": {"notes": ["Within 1.5 eV of the Fermi level the density of states, per eV and atom and averaged over about 0.1 eV, is highest (1.08) at the lower end of that range. Within 1.5 eV of the Fermi level it is lowest (0.33) at +0.90 eV.", "The remaining notes are on the crystal's structure and ground state.", "In its magnetic order, a distortion shifts atoms by up to 0.01 Å, which is averaged out in the structure that is given."]}, "run_times": {"this_property": ["Our DFT code, r²SCAN single point with density of states (8 atoms, 10×10×10 k-mesh, 18×18×18 k-mesh for the density of states, spin-polarised): 18 s on 16 vCPUs (AMD EPYC)."]}}